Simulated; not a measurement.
{"formula": "CsV2WO8", "space_group": "P-3m1", "property": "Bader charges", "method": {"name": "r²SCAN+U (U = 1 eV on V and 3 eV on W), with Bader's analysis of the density", "program": "our DFT code", "known_error": "In our tests on over 100 crystals, our DFT code's and VASP's mean charges of an element differed by 0.01 e in the median, and by about 0.3 e at most, in perchlorates, where our DFT code's match a calculation with all the electrons."}, "notes": ["Sites are numbered by element in the order of the structure's list, and are given only where an element's atoms differ by 0.05 e or more.", "A Bader charge is not an oxidation state: in a salt it's usually smaller, and in an alloy it also counts how the atoms share the space.", "Our own script averages the atoms' charges, and gives any maximum of the density on a bond between two like atoms of a non-metal or metalloid to those atoms.", "Electrons between the atoms, as in an electride, count as an atom's unless the density has a maximum there.", "The values leave out spin–orbit coupling.", "The remaining notes are on the crystal's structure and ground state.", "The magnetic orders were compared without spin–orbit coupling, which is strong on W, and can change which is lowest.", "r²SCAN+U can choose the wrong magnetic order, or give one to a crystal that really has none.", "A U can give moments to a compound with one d electron that really has none, as it does the metal SrVO₃, and VO₂, whose ions really pair."], "caution": "The crystal's structure or ground state is in some doubt; see the notes after the results.", "structure": {"cell": {"a": 5.57, "c": 8.205}, "sites": [["Cs", "1a", 0, 0, 0], ["V", "2d", "1/3", "2/3", 0.2907], ["W", "1b", 0, 0, 0.5], ["O", "2d", "1/3", "2/3", 0.0937], ["O", "6i", 0.1618, 0.8382, 0.3626]], "relaxed_in": "r²SCAN+U (U = 1 eV on V and 3 eV on W)", "starting_structure": "a calculated one from the Alexandria database"}, "values": {"mean_charges_e": {"Cs": 0.92, "V": 2.26, "W": 3.11, "O": -1.07}, "charges_of_unlike_sites_e": {"O1": -0.91, "O2": -1.12}, "mean_basin_volumes_Å3": {"Cs": 36.1, "V": 8.0, "W": 9.1, "O": 17.6}}, "ground_state": {"method": "r²SCAN+U", "program": "our DFT code", "energy_above_hull_meV_per_atom": 45, "magnetic_order": "ferromagnetic", "kind_of_order_is_decided_in_this_method": false}, "notes_on_the_results": {"notes": ["The basins leave out 8% of the cell, where the density is under 0.001 electrons per bohr³.", "The remaining notes are on the crystal's structure and ground state.", "The magnetic order is undecided, since the lowest states are too close to rank with confidence.", "The V and W ions lie on a symmetry axis and, by a rough count from the net moment, may have their d level partly filled, and no run started from a Jahn–Teller distortion that alternates from ion to ion. So r²SCAN+U could have missed a gap that needs such a distortion, or an order of the orbitals or charges.", "The ground state's Fermi level lies about 0.7 eV above a gap of about 2.0 eV, with 1 electron between them for every 12 atoms.", "The crystal comes out as a metal with its U, which suits insulators: a U favours moments, and an order of charges or orbitals that would open a gap can be missed."]}, "run_times": {"this_property": ["Our DFT code, r²SCAN+U single point with Bader charges (12 atoms, 576 k-points, spin-polarised): 35 s on 16 vCPUs (Intel Xeon)."]}}